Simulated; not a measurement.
{"formula": "K6SI2Cl2", "space_group": "C2/m", "property": "spin–orbit splittings at the band edges", "method": {"name": "r²SCAN with spin–orbit coupling", "program": "dft", "known_error": "In our tests on 11 semiconductors with no atom heavier than tellurium, r²SCAN's split-off energies were typically 5% under the measured ones (in Carrier and Wei, arXiv:cond-mat/0403409), while its gaps are usually too narrow, and its spin splittings have had only one test against measurement (Sakano et al., arXiv:1205.3005)."}, "notes": ["The bands, and so the gap, were made self-consistent with spin–orbit coupling, with no atom moved.", "The crystal has an inversion, which with time reversal keeps every level twofold, so no band's spins are split.", "The remaining notes are on the crystal's structure and ground state.", "The gap in r²SCAN+rVV10 is typically 20 to 30% too narrow, by our tests."], "structure": {"cell": {"a": 8.011, "b": 13.765, "c": 8.422, "beta": 109.24}, "sites": [["K", "4i", 0.2391, 0, 0.7908], ["K", "8j", 0.2223, 0.1674, 0.2006], ["S", "2a", 0, 0, 0], ["I", "4h", 0, 0.1747, 0.5], ["Cl", "4g", 0, 0.34, 0]], "relaxed_in": "r²SCAN+rVV10", "starting_structure": "a calculated one from the Alexandria database"}, "values": {"r²SCAN_gap_without_the_coupling_eV": 2.48, "r²SCAN_gap_with_the_coupling_eV": 2.47, "valence_top_at": "Γ", "conduction_bottom_at": "Γ", "valence_split_off_energy_eV": 0.059, "valence_spin_splitting_meV": 0, "valence_spin_splitting_coefficient_α_eV_Å": 0, "conduction_spin_splitting_meV": 0, "conduction_spin_splitting_coefficient_α_eV_Å": 0}, "ground_state": {"method": "r²SCAN+rVV10", "program": "dft", "energy_above_hull_meV_per_atom": 59, "magnetic_order": "none"}, "notes_on_the_results": {"notes": ["Without the coupling, the valence edge at Γ has three levels within 108 meV. With it, the second pair of levels there lies 97 meV lower than the first, and the third 141 meV lower. That fits one threefold level which the crystal field has split, with a split-off energy of 59 meV, though the levels' orbitals weren't examined.", "Without the coupling, the conduction edge isn't a threefold level that lies clear of the other bands, so it gets no split-off energy."]}, "run_times": {"this_property": ["r²SCAN single point, 2 runs (11 atoms): 10 s (3×3×3 k-mesh) and 28 s (100 k-points) on 4 vCPUs (Intel Xeon).", "r²SCAN single point with band energies (11 atoms, 3×3×3 k-mesh, bands at 78 k-points): 9 s on 16 vCPUs (Intel Xeon).", "r²SCAN single point with band energies (11 atoms, 3×3×3 k-mesh, bands at 14 k-points): 18 s on 4 vCPUs (Intel Xeon).", "r²SCAN+SOC single point with band energies (11 atoms, 3×3×3 k-mesh, with a search for the band edges over many further k-points): 16 s on 16 vCPUs (Intel Xeon).", "Together these used 10 vCPU-minutes."]}}